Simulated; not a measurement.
{"formula": "Sr3ZnAl3", "space_group": "C2/m", "property": "plasma frequency and Fermi velocity", "method": {"name": "r²SCAN", "program": "The DFT code and BoltzTraP2 26.3.1", "known_error": "In our tests on 28 metals, its plasma frequencies missed the measured ones by 13% in the median and were mostly too high, most of all in the magnets Fe and FeSn, at 1.7 and 2.6 times the measured."}, "notes": ["BoltzTraP2 interpolated the bands from 434 irreducible k-points. The sums over the Fermi surface are at 300 K, without spin–orbit coupling. The plasma frequency is Drude's, unscreened. All electrons are taken to have one mean free path λ, which isn't calculated. Correlations that make electrons heavier are left out."], "values": {"plasma_frequency_eV": 2.9, "rms_fermi_velocity_1e5_m_per_s": 4.38, "resistivity_times_mean_free_path_1e-16_ohm_m2": 28.0, "lowest_plasma_frequency_eV": 1.51, "highest_plasma_frequency_eV": 4.34, "resistivity_times_mean_free_path_along_best_axis_1e-16_ohm_m2": 13.2, "resistivity_times_mean_free_path_along_worst_axis_1e-16_ohm_m2": 80.0}, "structure": {"cell": {"a": 12.407, "b": 4.281, "c": 16.179, "beta": 107.44}, "sites": [["Sr", "4i", 0.0039, 0, 0.3868], ["Sr", "4i", 0.1202, 0, 0.9229], ["Sr", "4i", 0.2398, 0, 0.2339], ["Zn", "4i", 0.2966, 0, 0.6235], ["Al", "4i", 0.2988, 0, 0.4642], ["Al", "4i", 0.41, 0, 0.9231], ["Al", "4i", 0.4701, 0, 0.7706]], "relaxed_in": "r²SCAN", "starting_structure": "a calculated one from the Alexandria database"}, "ground_state": {"method": "r²SCAN", "program": "dft", "energy_above_hull_meV_per_atom": 43, "magnetic_order": "none"}, "notes_on_the_results": {"notes": ["The plasma frequency is 4.34 eV along b, 2.03 at 3° from a and 1.51 at 3° from the normal to the ab plane, with a root mean square of 2.90. On their own k-mesh, these sums have 0.49 states per eV and atom at the Fermi level.", "The resistivity times λ is 13.2 × 10⁻¹⁶ Ω m² along b, 53.0 at 2° from a and 80.0 at 2° from the normal to the ab plane, with a harmonic mean of 28.0."]}, "run_times": {"this_property": ["r²SCAN single point with band energies, 5 runs (14 atoms, 120 k-points): from 11 s (bands at 62 k-points) to 29 s (bands at 434 k-points) on 16 vCPUs, summing to 1.9 min.", "BoltzTraP2, band interpolation and Boltzmann transport, 3 runs (14 atoms, 9 bands): from 4 s (62 irreducible k-points) to 5 s (434 irreducible k-points) on 4 vCPUs (AMD EPYC), summing to 13 s.", "Together these used 31 vCPU-minutes."]}}